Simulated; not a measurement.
{"material": "amorphous TeO₂", "defect": "Zr in place of Te", "method": "These results are calculated by density functional theory, in the hybrid HSE06 unless a key names another functional. The film is modelled by 6 periodic cells, with no surface, which were chosen from 8 for a low energy and a wide gap. First the learned potential PET-MAD-S 1.6 quenched them from the melt at about 50 K/ps, with springs to keep hot anions from pairing. r²SCAN then aged each by keeping whichever of over 100 local disturbances lowered it, and r²SCAN+rVV10 relaxed it to zero stress. Plain r²SCAN then relaxed its atoms once more. Each site is a random Te atom of a cell. The film only relaxes about the defect, and isn't melted or annealed with it, so an impurity that was there during growth may be bonded otherwise. Our plane-wave PAW DFT code relaxed each charge at fixed volume and spin, first in r²SCAN (500 eV) from distorted starts and from the neighbouring charges' structures, and then in HSE06 (450 eV) from the best of those, at Γ. Spin–orbit coupling and zero-point motion are left out. Charged cells have Kumagai and Oba's correction, and vertical levels that of Gake et al., both in our own code, with the film's dielectric constants from perturbation theory in r²SCAN, at Γ in one to three of its cells.", "known_error": "In our tests, mostly on vacancies, H and main-group guests in oxides and nitrides, a site's thermodynamic level in HSE06 moved by 0.05 eV in VASP at the same structures (root mean square), by 0.2 in a cell four times as large, and by 0.2 with 60% more starts, which moved a mean of six sites by 0.1. Most hardly moved, and a few by 1 eV or more. Those starts moved HSE06's vertical levels by 0.4 eV, and formation energies in both HSE06 and r²SCAN by 0.2, apart from two sites in Si₃N₄. Where we compared them, HSE06's gaps of such cells lay from about 1.5 eV under measured ones (SiO₂ and AlN) to about 1 over (Nb₂O₅), so whether a level near an edge is in a real film's gap isn't settled.", "check_against_measurements": "In HSE06, eleven vertical levels in amorphous oxides were 0.9 eV from measured absorption, photoemission and detrapping energies (root mean square), which misses our bar of 0.6, though an absorption also has the attraction that these leave out. The error in a change was 1.2 eV, against 2.1 for predicting none. HSE06's thermodynamic levels in two silicate glasses failed against redox potentials in melts: under 80% of pairs were in order, and changes were worse than predicting none. A melt compensates each charge and these cells don't, and the errors follow the defect's charge, by about 1 eV for each unit.", "definitions": "A level is the Fermi level at which two relaxed charges are equal in energy, whatever barrier lies between them. A vertical level keeps the atoms of its first charge, and has no attraction between electron and hole. Each method's edges are its own highest filled and lowest empty levels of the same cell with nothing added. They can be tail states, and they and the film's own traps can lie on the miscoordinated atoms that a fast quench leaves. U is the level at which a charge gains an electron less that at which it loses one. It is given only at sites where every carrier is on or beside the defect, and the spin on the Zr changes in both steps with no bond between anions made or broken, so its mean needn't be the difference of the mean levels. A carrier counts as spread if under about half of it lies in a sphere of 15 atoms' volume. So small a cell can't hold a shallow, hydrogen-like state. A state with no unpaired electron is spin-restricted. Each method has its own state of each charge, which is the lowest that it found, except that one with a spread carrier has to be 0.7 eV lower to count, and one with a carrier trapped elsewhere 0.5 eV. Charges that weren't tried can be lower, as the film itself can trap further carriers. A bond is any contact within 0.45 Å of the covalent radii's sum that no third atom bridges at over 80°. Formation energies have the Fermi level at the method's own valence edge, and exchange atoms with ω-Zr and trigonal Te. They leave out what the glass itself gained, where undoing the defect shows a gain. If the Zr held all the change, its formal valence would be the charge plus 4. An atom's spin or share is that in its Voronoi cell.", "charges_tried": ["+1", "0", "−1"], "site": "6 of 6", "place_angstrom": [10.04, 9.01, 6.4], "bonds_of_the_Te_that_was_there_in_r2scan": "O at 1.87, O at 1.94, O at 1.94, O at 2.43 Å", "the_host_cells_atoms_by_number_of_bonds_in_r2scan": {"O": {"1": 6, "2": 59, "3": 3}, "Te": {"3": 7, "4": 23, "5": 4}}, "structure_before_relaxing_made_from_the_r2scan_host": {"lattice_angstrom": [[11.893, 0.335, 0.009], [0.335, 11.0, 0.235], [0.012, 0.231, 12.333]], "positions_angstrom": {"O1": [7.55, 8.55, 1.08], "O2": [6.77, 0.76, 7.57], "O3": [0.49, 6.57, 5.17], "O4": [11.77, 10.83, 11.58], "O5": [7.14, 11.31, 1.65], "O6": [11.79, 1.25, 8.59], "O7": [9.92, 4.62, 5.18], "O8": [5.36, 3.52, 10.26], "O9": [9.12, 1.61, 8.93], "O10": [6.45, 7.18, 3.12], "O11": [2.31, 1.28, 10.06], "O12": [8.0, 2.45, 2.32], "O13": [5.99, 5.73, 5.47], "O14": [1.18, 7.8, 7.3], "O15": [2.62, 2.95, 5.1], "O16": [5.87, 5.89, 0.74], "O17": [2.37, 4.57, 7.22], "O18": [4.67, 8.47, 11.64], "O19": [0.33, 5.23, 8.66], "O20": [9.49, 1.94, 4.45], "O21": [5.15, 10.5, 9.87], "O22": [4.75, 3.03, 7.01], "O23": [12.02, 5.08, 3.08], "O24": [9.6, 10.71, 3.03], "O25": [7.17, 8.66, 9.95], "O26": [8.67, 8.79, 7.75], "O27": [10.53, 3.58, 7.85], "O28": [7.69, 4.19, 4.2], "O29": [2.49, 6.7, 11.8], "O30": [4.27, 6.38, 3.49], "O31": [3.87, 4.59, 1.78], "O32": [3.88, 9.08, 4.12], "O33": [2.95, 2.08, 1.41], "O34": [7.34, 9.42, 3.81], "O35": [8.97, 10.5, 5.77], "O36": [11.97, 7.04, 1.03], "O37": [1.68, 7.37, 3.15], "O38": [3.4, 7.02, 5.8], "O39": [10.39, 8.61, 10.47], "O40": [5.71, 2.93, 1.18], "O41": [11.02, 10.19, 7.47], "O42": [11.5, 9.58, 4.54], "O43": [5.98, 11.1, 5.32], "O44": [7.02, 6.63, 7.92], "O45": [2.05, 9.34, 12.25], "O46": [8.48, 6.97, 4.86], "O47": [4.93, 9.66, 1.68], "O48": [6.75, 1.27, 10.22], "O49": [10.68, 5.1, 12.23], "O50": [0.17, 1.71, 5.9], "O51": [1.97, 10.31, 7.0], "O52": [6.76, 5.85, 10.38], "O53": [2.38, 4.11, 10.01], "O54": [2.14, 0.41, 4.41], "O55": [8.4, 6.03, 1.86], "O56": [5.5, 9.28, 7.5], "O57": [9.94, 6.26, 7.27], "O58": [1.45, 4.14, 0.64], "O59": [4.45, 5.66, 8.64], "O60": [4.56, 1.49, 11.74], "O61": [11.83, 10.4, 1.81], "O62": [11.96, 3.03, 10.88], "O63": [12.06, 2.37, 2.12], "O64": [8.02, 4.12, -0.04], "O65": [9.77, 2.14, 0.13], "O66": [2.4, 10.34, 2.27], "O67": [8.94, 10.88, 11.44], "O68": [3.01, 8.86, 9.11], "Te69": [5.48, 11.16, 7.09], "Te70": [7.69, 6.2, 12.4], "Te71": [3.32, 7.79, 0.53], "Te72": [5.19, 7.44, 4.88], "Te73": [11.39, 11.17, 3.56], "Te74": [8.03, 11.14, 4.19], "Te75": [7.47, 2.13, 0.58], "Te76": [11.85, 6.94, 3.16], "Te77": [4.01, 3.16, 0.29], "Te78": [0.59, 5.75, 12.0], "Te79": [1.16, 2.48, 9.3], "Te80": [8.04, 5.36, 5.77], "Te81": [1.28, 10.76, 0.58], "Te82": [9.39, 3.54, 3.5], "Te83": [11.35, 5.13, 6.92], "Te84": [6.1, 4.81, 8.95], "Te85": [4.83, 1.62, 9.88], "Te86": [1.46, 3.27, 2.43], "Te87": [3.81, 4.18, 5.95], "Te88": [10.31, 9.65, 11.97], "Te89": [1.27, 9.33, 8.45], "Te90": [10.11, 3.62, 11.16], "Te91": [8.23, 7.83, 2.92], "Te92": [1.81, 8.01, 5.26], "Te93": [4.98, 8.68, 9.41], "Te94": [2.32, 5.6, 8.85], "Te95": [10.45, 1.68, 7.33], "Te96": [3.95, 10.72, 3.24], "Te97": [8.3, 7.42, 9.07], "Te98": [8.28, 11.15, 9.47], "Te99": [6.38, 9.96, 0.51], "Te100": [1.98, 1.24, 6.09], "Te101": [5.51, 5.2, 2.56], "Zr102": [10.04, 9.01, 6.4]}}, "gap_in_hse06_ev": 3.91, "gap_in_r2scan_ev": 3.09, "levels": [{"charges": "+1/0", "above_valence_edge_in_hse06_ev": 0.75, "below_conduction_edge_in_hse06_ev": 3.16, "above_valence_edge_in_r2scan_ev": 0.4, "notes_on_hse06": ["Here a carrier lies mainly on the film's atoms beyond the defect's first neighbours at charge +1, in a trap that the film has anyway or that the defect made."]}, {"charges": "0/−1", "above_valence_edge_in_hse06_ev": 2.67, "below_conduction_edge_in_hse06_ev": 1.24, "above_valence_edge_in_r2scan_ev": 2.1, "notes_on_hse06": ["Here a carrier lies mainly on the film's atoms beyond the defect's first neighbours at charge −1, in a trap that the film has anyway or that the defect made."]}], "states_in_hse06": [{"charge": "+1", "unpaired_electrons": 1, "carriers": "some trapped elsewhere in the film", "lowest_of_the_charges_tried_at_fermi_levels": "below 0.75 eV", "formation_energy_in_r2scan_ev": -7.79, "correction_included_in_hse06_ev": 0.04, "bonds_of_the_added_Zr": "O at 1.99, O at 2.12, O at 2.14, O at 2.15, O at 2.31, O at 2.32, O at 2.33 Å", "atoms_with_most_spin": [{"atom": "Te93", "spin": 0.25, "from_the_added_atom_angstrom": 6.2, "bonds": "O at 1.84, O at 1.86, O at 2.03, O at 2.17, O at 2.27 Å"}, {"atom": "O25", "spin": 0.22, "from_the_added_atom_angstrom": 4.8, "bonds": "Te at 1.90, Te at 2.27 Å"}, {"atom": "O68", "spin": 0.21, "from_the_added_atom_angstrom": 5.4, "bonds": "Te at 1.84 Å"}], "other_minima": [{"uncorrected_energy_over_this_in_hse06_ev": 0.61, "unpaired_electrons": 1, "carriers": "on or beside the defect"}], "unpaired_electrons_tried_in_either_method": [1], "starts": {"HSE06": 3, "r²SCAN": 16}, "largest_force_ev_per_angstrom": 0.03, "relaxed_positions_of_atoms_that_moved_over_0.15_angstrom": {"O1": [7.33, 8.49, 1.26], "O3": [0.44, 6.67, 5.04], "O5": [7.01, 11.33, 1.57], "O6": [11.82, 1.46, 8.6], "O7": [9.99, 5.12, 4.59], "O10": [7.31, 6.83, 3.75], "O11": [2.43, 1.62, 10.04], "O13": [5.49, 5.55, 5.66], "O14": [0.32, 8.09, 7.29], "O15": [2.05, 3.05, 5.37], "O16": [6.17, 5.91, 0.96], "O17": [3.33, 4.36, 7.38], "O19": [0.71, 5.27, 8.1], "O20": [9.61, 2.14, 4.4], "O22": [4.75, 2.49, 5.98], "O23": [12.21, 5.08, 3.03], "O24": [9.54, 10.78, 3.16], "O25": [7.08, 8.45, 9.99], "O26": [8.83, 8.59, 7.78], "O27": [10.63, 3.74, 7.65], "O30": [4.67, 6.61, 3.23], "O31": [3.9, 4.66, 1.64], "O32": [3.74, 9.0, 4.15], "O35": [9.06, 10.37, 5.81], "O37": [1.6, 7.5, 3.07], "O38": [3.18, 6.89, 5.53], "O39": [10.59, 8.79, 10.29], "O40": [5.72, 2.98, 1.04], "O41": [10.99, 10.56, 7.61], "O43": [6.07, 10.72, 5.43], "O44": [7.11, 6.47, 7.94], "O46": [9.28, 7.65, 4.88], "O50": [0.06, 1.42, 5.89], "O52": [7.19, 5.47, 10.31], "O53": [2.38, 4.43, 9.92], "O54": [2.35, 0.46, 4.58], "O55": [8.85, 6.29, 1.8], "O56": [5.49, 9.16, 7.63], "O57": [10.22, 6.45, 6.99], "O59": [4.66, 5.96, 9.12], "O62": [12.01, 3.28, 10.79], "O64": [8.19, 4.1, 0.25], "O66": [2.3, 10.42, 2.45], "O68": [3.09, 8.54, 9.12], "Te70": [7.96, 6.18, 12.53], "Te72": [5.04, 7.24, 5.02], "Te74": [8.0, 11.1, 4.51], "Te76": [11.79, 6.87, 3.04], "Te77": [4.01, 3.07, 0.14], "Te79": [1.21, 2.71, 9.24], "Te80": [8.35, 5.87, 5.21], "Te81": [1.25, 10.8, 0.72], "Te82": [9.32, 3.54, 3.25], "Te83": [11.51, 5.14, 6.64], "Te87": [3.77, 3.94, 5.53], "Te89": [0.74, 9.57, 8.39], "Te91": [8.49, 8.16, 2.91], "Te92": [1.76, 8.11, 4.93], "Te94": [2.67, 5.71, 8.59], "Te100": [1.9, 1.22, 6.21], "Te101": [5.5, 5.02, 2.51], "Zr102": [10.28, 8.7, 6.42]}}, {"charge": "0", "unpaired_electrons": 0, "lowest_of_the_charges_tried_at_fermi_levels": "above 0.75 eV and below 2.67 eV", "formation_energy_in_r2scan_ev": -7.39, "bonds_of_the_added_Zr": "O at 1.93, O at 2.03, O at 2.10, O at 2.26, O at 2.27, O at 2.31, O at 2.66 Å", "other_minima": [{"uncorrected_energy_over_this_in_hse06_ev": 0.06, "unpaired_electrons": 0}], "unpaired_electrons_tried_in_either_method": [0], "starts": {"HSE06": 2, "r²SCAN": 10}, "largest_force_ev_per_angstrom": 0.03, "relaxed_positions_of_atoms_that_moved_over_0.15_angstrom": {"O1": [7.46, 8.68, 0.99], "O2": [6.83, 0.56, 7.39], "O3": [0.27, 6.67, 5.32], "O5": [7.07, 11.43, 1.58], "O7": [10.08, 4.75, 5.16], "O8": [5.08, 3.5, 10.19], "O9": [9.07, 1.57, 8.68], "O10": [6.59, 7.1, 3.14], "O11": [2.31, 1.38, 10.17], "O12": [7.96, 2.62, 2.29], "O13": [6.17, 5.89, 5.47], "O14": [1.71, 7.59, 7.36], "O15": [2.86, 3.01, 5.29], "O21": [5.46, 10.4, 9.69], "O22": [4.8, 2.78, 7.27], "O23": [12.2, 4.96, 3.26], "O24": [9.48, 10.84, 2.95], "O25": [7.39, 8.54, 10.06], "O26": [8.85, 8.62, 7.72], "O27": [10.46, 3.62, 7.68], "O28": [7.86, 4.42, 4.14], "O31": [3.87, 4.44, 1.83], "O34": [7.24, 9.45, 3.6], "O35": [9.04, 10.21, 5.58], "O36": [12.08, 6.92, 1.16], "O37": [1.66, 7.18, 3.33], "O38": [3.44, 6.92, 5.61], "O39": [10.35, 8.85, 10.28], "O41": [11.52, 9.49, 7.09], "O42": [11.16, 9.15, 4.24], "O43": [5.96, 10.88, 5.32], "O44": [7.29, 6.41, 8.22], "O46": [8.71, 7.16, 4.96], "O48": [6.74, 1.46, 9.98], "O50": [0.31, 1.9, 5.96], "O52": [6.15, 5.83, 10.6], "O53": [2.2, 4.15, 10.1], "O54": [2.21, 0.56, 4.42], "O55": [8.39, 6.23, 1.58], "O56": [5.5, 9.07, 7.43], "O57": [10.19, 6.45, 7.1], "O58": [1.46, 4.03, 0.76], "O59": [4.67, 5.42, 8.19], "O64": [7.98, 4.22, -0.21], "O67": [8.93, 11.06, 11.37], "O68": [3.13, 8.99, 9.17], "Te69": [5.48, 10.94, 7.1], "Te70": [7.48, 6.26, 12.19], "Te73": [11.24, 10.89, 3.59], "Te74": [7.96, 11.04, 4.32], "Te76": [11.83, 6.79, 3.2], "Te78": [0.7, 5.67, 12.11], "Te80": [8.15, 5.52, 5.73], "Te83": [11.41, 5.09, 6.67], "Te84": [6.22, 4.82, 9.04], "Te86": [1.51, 3.11, 2.53], "Te87": [4.05, 4.17, 6.35], "Te88": [10.23, 9.78, 11.85], "Te89": [1.27, 9.24, 8.27], "Te91": [8.2, 7.94, 2.66], "Te94": [2.16, 5.62, 8.88], "Te97": [8.6, 7.48, 9.17], "Te98": [8.18, 11.17, 9.35], "Te99": [6.28, 10.11, 0.45], "Te100": [2.09, 1.35, 6.11], "Zr102": [10.14, 8.51, 6.16]}}, {"charge": "−1", "unpaired_electrons": 1, "carriers": "some trapped elsewhere in the film", "lowest_of_the_charges_tried_at_fermi_levels": "above 2.67 eV", "formation_energy_in_r2scan_ev": -5.29, "correction_included_in_hse06_ev": 0.06, "bonds_of_the_added_Zr": "O at 1.96, O at 2.07, O at 2.13, O at 2.18, O at 2.25, O at 2.30, O at 2.64 Å", "atoms_with_most_spin": [{"atom": "Te80", "spin": 0.68, "from_the_added_atom_angstrom": 4.1, "bonds": "O at 1.94, O at 2.05, O at 2.25 Å"}], "other_minima": [{"uncorrected_energy_over_this_in_hse06_ev": 0.25, "unpaired_electrons": 1}], "unpaired_electrons_tried_in_either_method": [1], "starts": {"HSE06": 2, "r²SCAN": 10}, "largest_force_ev_per_angstrom": 0.039, "relaxed_positions_of_atoms_that_moved_over_0.15_angstrom": {"O1": [7.27, 8.48, 1.15], "O2": [6.55, 0.78, 7.6], "O3": [0.4, 6.83, 5.04], "O5": [6.91, 11.26, 1.53], "O6": [11.79, 1.49, 8.65], "O7": [10.04, 4.6, 4.95], "O10": [7.02, 6.9, 3.78], "O11": [2.36, 1.58, 9.99], "O12": [7.86, 2.31, 2.35], "O13": [5.57, 5.55, 5.7], "O14": [0.36, 8.16, 7.3], "O15": [2.13, 3.04, 5.13], "O16": [6.3, 5.85, 0.92], "O17": [3.06, 4.4, 7.25], "O18": [4.67, 8.41, 11.83], "O19": [0.62, 5.4, 8.23], "O21": [4.77, 10.56, 9.89], "O22": [4.78, 2.65, 6.04], "O23": [12.11, 5.27, 3.06], "O26": [9.08, 8.57, 7.83], "O27": [10.72, 3.74, 7.72], "O28": [7.75, 4.02, 4.32], "O29": [2.4, 6.86, 11.74], "O30": [4.61, 6.54, 3.25], "O31": [4.01, 4.71, 1.57], "O32": [3.73, 9.05, 4.08], "O37": [1.64, 7.59, 3.08], "O38": [3.24, 6.91, 5.5], "O39": [10.54, 8.46, 10.64], "O40": [5.7, 2.92, 1.02], "O41": [11.04, 10.63, 7.59], "O42": [11.54, 9.76, 4.69], "O43": [5.97, 10.94, 5.32], "O44": [7.19, 6.56, 7.98], "O45": [2.15, 9.51, 12.36], "O46": [9.37, 7.81, 4.83], "O47": [4.72, 9.65, 1.67], "O48": [6.65, 1.06, 10.24], "O50": [0.05, 1.49, 5.85], "O52": [7.11, 5.66, 10.4], "O53": [2.41, 4.41, 9.9], "O54": [2.38, 0.42, 4.6], "O55": [8.82, 5.91, 2.07], "O56": [5.29, 9.35, 7.5], "O57": [10.13, 6.26, 6.89], "O58": [1.44, 4.29, 0.58], "O59": [4.64, 5.89, 8.97], "O62": [12.03, 3.35, 10.81], "O63": [12.15, 2.58, 2.28], "O64": [8.25, 4.01, 0.14], "O65": [10.09, 2.07, 0.23], "O66": [2.25, 10.56, 2.41], "O67": [9.0, 10.81, 11.29], "O68": [2.85, 8.66, 8.91], "Te69": [5.32, 11.24, 7.0], "Te70": [8.18, 6.1, 12.67], "Te72": [5.25, 7.23, 4.95], "Te74": [8.06, 11.15, 4.46], "Te75": [7.33, 1.9, 0.62], "Te76": [11.79, 7.08, 3.09], "Te77": [4.0, 3.14, 0.1], "Te79": [1.15, 2.72, 9.24], "Te80": [8.43, 5.25, 5.81], "Te82": [9.3, 3.45, 3.35], "Te83": [11.59, 5.08, 6.7], "Te84": [6.25, 4.9, 8.96], "Te86": [1.55, 3.48, 2.38], "Te87": [3.76, 4.04, 5.48], "Te89": [0.88, 9.58, 8.43], "Te91": [8.4, 8.05, 3.18], "Te92": [1.92, 8.17, 4.96], "Te93": [4.69, 8.8, 9.29], "Te94": [2.63, 5.71, 8.6], "Te97": [8.42, 7.4, 9.19], "Te99": [6.15, 9.73, 0.42], "Te101": [5.6, 5.06, 2.49], "Zr102": [10.33, 8.83, 6.35]}}]}